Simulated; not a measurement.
{"material": "amorphous SiO₂/largely crystalline HfO₂ with an oxide layer of 50% Li and 50% Sc", "family": "dipole layers between amorphous silica and largely crystalline hafnia", "design": {"dopant": "Sc", "codopant": "Li", "share": 50}, "added_cations_1e14_per_cm2": {"Li": 3.63, "Sc": 3.63}, "method": "Learned potentials made this structure. NEP89 quenched the two films, and PET-MAD relaxed them, and then, with every mass set to 25 u, melted the middle of the stack at 5000 K, held it at 3200 K for 4.5 ps, cooled it to 1400 K in 9 ps and then to 100 K, and relaxed it. r²SCAN at 500 eV (PAW, Γ point, dipole correction) then relaxed it for up to 12 steps, towards 0.12 eV/Å. Atoms tagged 0 stayed where the potentials put them, and those tagged 2 moved as one body. The undoped stacks' and crystalline oxides' values were calculated beforehand in the DFT code, with the same PAW files. A threshold shift is the vacuum step of a blank, which is the same stack with a layer of HfO₂, less this stack's.", "check_against_measurements": "This method missed its check: for six elements, differences between mean shifts were 0.32 V off, where 0.25 was allowed and predicting no change gives 0.44. That supports a large change's direction, and not its size. The other quantities are unchecked. No measured shift was compared for Li. Measured with Sc alone, in other stacks: −0.05 V for a whole film of its oxide, with fixed charge taken out (Adachi et al., ECS Transactions 11(4), 157, 2007).", "limits": "There is no silicon channel, gate metal or fixed charge, and the layer was put at the interface by hand. The potentials have no explicit long-range electrostatics. PET-MAD's energies favour large dipoles more than r²SCAN's do, so it probably exaggerates differences between layers. The slab's free faces can set its gap. The melt's height is fixed by an assumed volume for each oxide, which the added thickness mostly repeats.", "note": "This is one small glass. Its step scatters from glass to glass by 0.6 to 1.2 V, depending on the layer, so only the mean of many is a prediction. A state's shares are as the DFT code divides it among the atoms, and another division would give other shares.", "zero_of_the_shifts": "The blank only adds HfO₂ to HfO₂, which should shift nothing, yet its vacuum step lies 0.26 ± 0.05 V from that of the stack with no layer, for an unknown cause. So the zero of these shifts is unsure by about that much, and those from the blank were mostly more negative than the measured ones.", "threshold_shift_of_all_cells_V": {"mean": -0.654, "standard_error": 0.082, "cells": 128, "mean_from_the_stack_with_no_layer": -0.389}, "r2SCAN": {"vacuum_step_hafnia_less_silica_eV": 0.475, "slab_gap_eV": 3.958, "highest_filled_state_shares": {"O": 0.95, "Si": 0.0, "Hf": 0.04, "Sc": 0.0, "Li": 0.0}, "lowest_empty_state_shares": {"O": 0.7, "Si": 0.2, "Hf": 0.04, "Sc": 0.01, "Li": 0.04}, "threshold_shift_V": -2.333, "largest_force_left_eV_per_angstrom": 0.313, "dopants": {"Li": {"effective_coordination_number": 3.44, "oxygen_bond_angstrom": 1.975, "share_of_its_oxygens_on_Si": 0.71, "share_of_its_oxygens_on_Hf": 0.5}, "Sc": {"effective_coordination_number": 4.67, "oxygen_bond_angstrom": 2.081, "share_of_its_oxygens_on_Si": 0.33, "share_of_its_oxygens_on_Hf": 0.72}}, "Si_O_Si_bridges": 41, "oxygens_on_one_Si": 14, "O_O_bonds": 0}, "structure_from_the_learned_potentials": {"cell_angstrom": [10.5, 10.5, 28.0], "elements": "O O Si O Si O O O O O Si Si O O O O O O O Si O O Si O O O O O Si O O O O Si O Si O Si O O Si O O O Si O O O Si O Si Si Si Si Si O O O O O O O O O Si Si Si Si O Si O Si Hf O O O Hf Hf O O O O O O Hf Hf O O O O O O O O O O O O O O O Hf Hf O O Hf Hf O O Hf Hf O O O Hf O O Hf Hf Hf O Hf O O O O O Hf O O Hf Hf O Hf O O O O Hf Hf O O Hf Hf Sc O Li Li O Sc Sc Sc O Li O O Li O O O", "tags": "0001001101111000001110110011010100000101011001001011111111001111100000001122122121212221211112212222221121111222212211221121211222112111121211121111111111111111", "positions_angstrom": [[3.497, 2.172, 6.242], [4.709, 10.22, 8.569], [0.591, 2.062, 8.604], [7.407, 2.547, 9.347], [2.102, 1.363, 6.252], [1.678, 7.81, 5.144], [0.844, 2.103, 10.179], [2.948, 3.281, 11.394], [9.574, 1.588, 8.26], [8.59, 0.39, 10.439], [6.757, 3.993, 9.747], [8.857, 5.485, 11.66], [5.369, 3.893, 10.588], [1.025, 2.388, 5.586], [9.637, 4.157, 6.335], [4.038, 8.484, 5.796], [7.383, 0.137, 8.211], [5.687, 0.768, 6.402], [4.928, 7.494, 10.747], [3.987, 4.534, 11.197], [9.782, 6.236, 10.502], [10.448, 8.305, 8.877], [4.668, 1.053, 9.576], [7.808, 4.664, 10.733], [1.365, 6.654, 7.524], [8.922, 6.267, 7.955], [8.222, 8.251, 10.007], [2.423, 8.003, 9.746], [2.509, 8.99, 5.902], [5.954, 2.089, 16.057], [2.26, 10.498, 5.377], [3.138, 1.016, 10.07], [4.19, 7.248, 8.172], [8.236, 1.189, 9.079], [9.948, 6.637, 5.609], [6.011, 10.142, 7.543], [7.526, 5.428, 5.915], [3.81, 7.047, 9.737], [5.747, 3.474, 6.316], [6.893, 9.558, 11.972], [4.978, 2.168, 6.856], [8.041, 6.619, 12.492], [9.608, 4.551, 12.713], [4.911, 2.234, 8.499], [9.001, 5.64, 6.463], [8.559, 8.166, 14.53], [5.216, 6.1, 6.276], [1.629, 1.094, 7.8], [9.452, 9.38, 13.96], [0.963, 3.523, 7.963], [2.189, 3.643, 15.382], [9.288, 7.206, 9.297], [5.627, 0.043, 12.219], [2.177, 1.912, 11.091], [7.628, 6.906, 14.061], [3.363, 5.51, 10.035], [3.54, 3.09, 14.578], [1.862, 0.955, 12.31], [6.573, 4.87, 8.369], [2.074, 9.091, 7.454], [2.599, 7.767, 12.8], [5.619, 0.969, 10.843], [9.425, 9.345, 12.303], [1.319, 2.329, 15.771], [8.291, 9.438, 11.144], [6.244, 4.941, 6.762], [4.938, 7.596, 6.804], [1.471, 7.997, 8.45], [6.199, 8.6, 7.076], [1.042, 6.544, 5.925], [1.518, 5.007, 5.642], [0.704, 3.779, 6.361], [9.947, 6.435, 18.207], [3.139, 10.198, 14.814], [6.424, 6.501, 21.041], [9.924, 3.978, 20.851], [2.743, 4.131, 18.666], [8.174, 5.386, 21.333], [8.17, 9.265, 22.787], [5.093, 10.488, 19.132], [6.424, 3.977, 20.849], [5.55, 5.064, 16.134], [2.924, 6.5, 21.042], [7.592, 2.708, 17.915], [4.673, 5.387, 21.333], [1.172, 0.138, 21.319], [8.177, 6.826, 22.853], [1.134, 2.827, 18.551], [9.923, 1.258, 21.033], [0.663, 7.934, 18.952], [4.452, 3.103, 18.824], [6.838, 10.455, 17.092], [9.631, 4.461, 17.03], [4.671, 9.266, 22.791], [4.674, 6.825, 22.856], [8.564, 5.164, 19.159], [6.421, 9.229, 20.837], [4.672, 4.012, 22.802], [9.924, 6.503, 21.031], [4.672, 1.57, 22.848], [9.924, 9.232, 20.836], [6.424, 7.976, 22.424], [4.402, 6.54, 16.85], [5.781, 7.715, 17.606], [2.924, 9.227, 20.837], [6.692, 9.13, 18.6], [10.01, 9.616, 18.678], [1.182, 0.162, 19.242], [4.299, 9.658, 12.367], [1.172, 5.386, 21.332], [9.924, 7.974, 22.418], [1.174, 4.012, 22.804], [1.173, 1.57, 22.85], [9.769, 1.323, 17.558], [2.924, 7.975, 22.424], [2.923, 1.253, 21.032], [8.638, 8.051, 18.265], [1.496, 1.124, 17.397], [9.924, 2.719, 22.431], [6.423, 2.719, 22.429], [0.315, 6.874, 16.433], [2.31, 9.668, 13.138], [8.172, 4.012, 22.805], [8.232, 10.428, 19.284], [2.922, 3.976, 20.848], [1.29, 4.621, 14.478], [8.325, 2.92, 15.13], [4.672, 0.137, 21.317], [1.169, 6.825, 22.853], [6.423, 1.253, 21.035], [4.35, 1.36, 15.069], [9.525, 3.338, 18.657], [8.173, 1.57, 22.852], [1.652, 8.178, 15.965], [0.697, 9.804, 16.876], [3.012, 8.197, 17.45], [1.126, 5.441, 19.201], [1.172, 9.265, 22.79], [8.177, 1.252, 16.341], [8.173, 0.14, 21.318], [3.172, 6.936, 15.261], [3.613, 1.23, 17.016], [5.429, 1.646, 18.057], [2.923, 2.719, 22.427], [9.779, 4.415, 14.706], [3.822, 5.941, 18.748], [7.734, 1.702, 13.642], [4.744, 4.719, 14.365], [2.766, 4.443, 16.687], [4.586, 7.438, 12.7], [2.577, 7.693, 19.242], [7.275, 4.24, 16.406], [6.049, 7.203, 14.073], [2.714, 10.192, 8.821], [8.111, 5.642, 15.0], [8.836, 0.258, 14.602], [2.307, 6.056, 13.674], [4.171, 5.326, 12.591], [5.778, 1.017, 13.504], [0.573, 9.146, 14.239]]}, "structure_after_r2SCAN": {"cell_angstrom": [10.5, 10.5, 28.0], "elements": "O O Si O Si O O O O O Si Si O O O O O O O Si O O Si O O O O O Si O O O O Si O Si O Si O O Si O O O Si O O O Si O Si Si Si Si Si O O O O O O O O O Si Si Si Si O Si O Si Hf O O O Hf Hf O O O O O O Hf Hf O O O O O O O O O O O O O O O Hf Hf O O Hf Hf O O Hf Hf O O O Hf O O Hf Hf Hf O Hf O O O O O Hf O O Hf Hf O Hf O O O O Hf Hf O O Hf Hf Sc O Li Li O Sc Sc Sc O Li O O Li O O O", "tags": "0001001101111000001110110011010100000101011001001011111111001111100000001122122121212221211112212222221121111222212211221121211222112111121211121111111111111111", "positions_angstrom": [[3.497, 2.172, 6.242], [4.709, 10.22, 8.569], [0.591, 2.062, 8.604], [7.428, 2.552, 9.311], [2.102, 1.363, 6.252], [1.678, 7.81, 5.144], [0.839, 2.095, 10.171], [2.966, 3.302, 11.269], [9.574, 1.588, 8.26], [8.601, 0.365, 10.421], [6.812, 3.995, 9.735], [8.891, 5.497, 11.656], [5.421, 3.872, 10.547], [1.025, 2.388, 5.586], [9.637, 4.157, 6.335], [4.038, 8.484, 5.796], [7.383, 0.137, 8.211], [5.687, 0.768, 6.402], [4.84, 7.447, 10.885], [4.031, 4.516, 11.094], [9.757, 6.314, 10.507], [10.448, 8.305, 8.877], [4.674, 1.054, 9.569], [7.887, 4.629, 10.711], [1.365, 6.654, 7.524], [8.922, 6.267, 7.955], [8.15, 8.241, 9.826], [2.428, 8.009, 9.745], [2.509, 8.99, 5.902], [6.429, 1.972, 15.844], [2.26, 10.498, 5.377], [3.154, 1.001, 10.085], [4.19, 7.248, 8.172], [8.236, 1.189, 9.079], [9.948, 6.637, 5.609], [6.011, 10.142, 7.543], [7.526, 5.428, 5.915], [3.824, 7.055, 9.76], [5.747, 3.474, 6.316], [6.911, 9.375, 11.802], [4.978, 2.168, 6.856], [7.927, 6.483, 12.531], [9.811, 4.659, 12.626], [4.911, 2.234, 8.499], [9.001, 5.64, 6.463], [8.79, 8.079, 14.419], [5.216, 6.1, 6.276], [1.629, 1.094, 7.8], [9.638, 9.26, 13.722], [0.963, 3.523, 7.963], [2.52, 3.151, 14.966], [9.278, 7.213, 9.261], [5.758, -0.039, 12.079], [2.18, 1.936, 11.072], [7.806, 6.806, 14.151], [3.39, 5.495, 9.953], [3.935, 2.71, 14.172], [1.848, 1.037, 12.315], [6.573, 4.87, 8.369], [2.074, 9.091, 7.454], [2.655, 7.792, 13.072], [5.713, 0.956, 10.76], [9.496, 9.113, 12.076], [1.829, 1.758, 15.361], [8.314, 9.357, 11.013], [6.244, 4.941, 6.762], [4.938, 7.596, 6.804], [1.471, 7.997, 8.45], [6.199, 8.6, 7.076], [1.042, 6.544, 5.925], [1.518, 5.007, 5.642], [0.704, 3.779, 6.361], [10.572, 6.041, 17.75], [3.442, 10.037, 14.721], [7.095, 6.129, 20.636], [10.595, 3.606, 20.446], [3.368, 3.843, 18.19], [8.845, 5.014, 20.928], [8.841, 8.893, 22.382], [5.716, 10.169, 18.788], [7.095, 3.605, 20.444], [5.859, 4.732, 15.806], [3.595, 6.128, 20.638], [8.187, 2.442, 17.648], [5.344, 5.015, 20.928], [1.843, -0.234, 20.914], [8.848, 6.454, 22.448], [1.864, 2.379, 18.221], [10.594, 0.886, 20.628], [1.343, 7.467, 18.504], [5.195, 3.013, 18.428], [7.405, 10.292, 16.773], [10.429, 4.12, 16.69], [5.342, 8.894, 22.386], [5.345, 6.453, 22.451], [9.224, 4.837, 18.75], [7.092, 8.857, 20.433], [5.343, 3.64, 22.397], [10.595, 6.131, 20.626], [5.343, 1.198, 22.443], [10.595, 8.86, 20.431], [7.096, 7.604, 22.019], [5.06, 6.472, 16.33], [6.427, 7.459, 17.317], [3.595, 8.855, 20.432], [7.334, 8.895, 18.24], [10.649, 9.16, 18.296], [1.864, -0.318, 18.846], [4.352, 9.718, 12.226], [1.844, 5.014, 20.927], [10.595, 7.602, 22.013], [1.845, 3.64, 22.399], [1.844, 1.198, 22.445], [10.405, 1.079, 17.246], [3.595, 7.603, 22.019], [3.594, 0.881, 20.627], [9.281, 7.68, 17.851], [2.118, 0.699, 17.058], [10.595, 2.347, 22.026], [7.094, 2.347, 22.025], [0.815, 6.505, 15.824], [2.473, 9.789, 13.068], [8.843, 3.64, 22.401], [8.917, 10.083, 18.879], [3.593, 3.604, 20.443], [1.604, 4.106, 14.067], [8.77, 2.819, 14.915], [5.343, -0.235, 20.912], [1.84, 6.453, 22.448], [7.094, 0.881, 20.63], [4.814, 1.142, 14.946], [10.322, 3.022, 18.333], [8.844, 1.198, 22.447], [2.13, 7.868, 15.396], [1.195, 9.399, 16.509], [3.553, 7.978, 16.857], [1.64, 4.915, 18.785], [1.843, 8.893, 22.385], [8.778, 1.102, 16.105], [8.844, -0.232, 20.913], [3.701, 6.513, 14.779], [4.213, 0.98, 16.879], [6.103, 1.429, 17.848], [3.594, 2.347, 22.022], [10.16, 4.404, 14.608], [4.268, 5.753, 18.127], [8.046, 1.646, 13.48], [4.826, 4.437, 14.236], [3.109, 3.944, 16.244], [4.628, 7.26, 12.954], [3.278, 7.5, 18.734], [7.556, 3.934, 16.203], [6.222, 7.147, 14.388], [2.753, 10.121, 8.888], [8.403, 5.562, 15.041], [9.078, 0.182, 14.255], [2.476, 5.649, 13.428], [4.228, 5.251, 12.509], [6.137, 0.847, 13.362], [0.734, 9.129, 13.981]]}, "run_times": ["melt and quench of 2 cells with the learned potential PET-MAD, 64 runs (160 atoms): 2,253 to 5,041 s each on 4 vCPUs (AMD EPYC, Intel Xeon).", "r²SCAN relaxation, 128 runs (160 atoms): 98 to 742 s each on 16 vCPUs (AMD EPYC, Intel Xeon).", "HSE06 single point, 4 runs (160 atoms): 437 to 565 s each on 16 vCPUs (AMD EPYC)."]}